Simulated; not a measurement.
{"formula": "Zr3Al3C5", "space_group": "P6_3/mmc", "property": "phonon spectrum", "method": {"name": "harmonic phonons by finite displacements in r²SCAN", "program": "Our DFT code for the forces and phonopy 4.13 for the interpolation, with our own scripts for the force constants and sums", "known_error": "In our tests of r²SCAN, 11 of 136 crystals with a measured structure had an imaginary mode, and in 7 crystals whose lowest mode was at 20i to 73i cm⁻¹, VASP's lay within 9 cm⁻¹ of it."}, "notes": ["The force constants are from frozen waves at 4 distinct wavevectors, on a superlattice that is at least 6 Å across. The softest waves were calculated again with more k-points.", "The electrons are smeared by 0.15 eV, which weakens any anomaly that comes from the Fermi surface.", "The zone's boundary is listed only where a wave doubles the cell.", "In a metal an imaginary mode can depend on the functional: in our test on a compound without moments, one of about 70i cm⁻¹ in r²SCAN was a real 75 in PBEsol.", "The k-points can move a metal's low modes far: in our tests a denser mesh raised one by half in one metal, and made a large imaginary one real in another.", "A negative frequency is an imaginary one."], "caution": "Some of these results are doubtful; see the notes after them.", "values": {"has_imaginary_modes": true, "most_imaginary_frequency_cm-1": -53, "most_imaginary_at": "M", "highest_frequency_cm-1": 816, "optical_frequencies_at_gamma_cm-1": [60, 60, 82, 82, 86, 94, 118, 118, 143, 143, 151, 161, 161, 172, 172, 179, 179, 188, 194, 241, 241, 243, 243, 256, 281, 281, 282, 282, 285, 296, 336, 409, 412, 479, 497, 504, 515, 515, 515, 515, 519, 519, 520, 520, 541, 585, 585, 586, 586, 587, 587, 588, 588, 619, 629, 632, 638, 773, 774, 790, 790, 790, 790], "frequencies_at_zone_boundary_cm-1": {"M": [-53, -53, 167, 170, 177, 178, 182, 185, 195, 201, 209, 211, 216, 217, 229, 230, 248, 248, 251, 253, 290, 291, 311, 311, 339, 341, 354, 354, 374, 376, 404, 404, 459, 460, 462, 464, 484, 484, 514, 515, 525, 525, 528, 528, 530, 530, 554, 554, 571, 576, 588, 588, 589, 589, 617, 627, 657, 667, 684, 688, 725, 725, 787, 787, 793, 793], "L": [-53, -53, 168, 168, 179, 179, 181, 181, 199, 199, 210, 210, 216, 216, 230, 230, 248, 248, 252, 252, 290, 290, 311, 311, 340, 340, 354, 354, 375, 375, 404, 404, 459, 459, 463, 463, 484, 484, 514, 514, 525, 525, 528, 528, 530, 530, 554, 554, 574, 574, 588, 588, 589, 589, 622, 622, 662, 662, 686, 686, 725, 725, 787, 787, 793, 793], "A": [35, 35, 35, 35, 51, 51, 103, 103, 103, 103, 133, 133, 154, 154, 154, 154, 177, 177, 177, 177, 198, 198, 243, 243, 243, 243, 266, 266, 282, 282, 282, 282, 323, 323, 410, 410, 483, 483, 516, 516, 516, 516, 522, 522, 522, 522, 529, 529, 586, 586, 586, 586, 589, 589, 589, 589, 623, 623, 636, 636, 776, 776, 790, 790, 790, 790]}, "dispersion_cm-1": {"(ζ, 0, 0)": {"ζ = 0": [0, 0, 0, 60, 60, 82, 82, 86, 94, 118, 118, 143, 143, 151, 161, 161, 172, 172, 179, 179, 188, 194, 241, 241, 243, 243, 256, 281, 281, 282, 282, 285, 296, 336, 409, 412, 479, 497, 504, 515, 515, 515, 515, 519, 519, 520, 520, 541, 585, 585, 586, 586, 587, 587, 588, 588, 619, 629, 632, 638, 773, 774, 790, 790, 790, 790], "ζ = 1/4*": [-18, 54, 128, 132, 137, 137, 145, 155, 174, 174, 179, 191, 195, 196, 199, 201, 206, 213, 230, 231, 266, 268, 277, 278, 303, 309, 312, 315, 319, 320, 357, 359, 382, 382, 447, 447, 490, 493, 505, 517, 517, 519, 529, 529, 545, 548, 557, 565, 571, 574, 585, 585, 587, 587, 587, 588, 621, 624, 630, 633, 747, 749, 789, 789, 798, 798], "ζ = 11/24*": [-53, -50, 166, 169, 176, 177, 181, 184, 193, 199, 208, 210, 218, 218, 228, 229, 248, 248, 251, 252, 289, 290, 310, 310, 338, 340, 353, 353, 371, 372, 405, 405, 460, 461, 462, 462, 484, 485, 514, 515, 524, 524, 528, 529, 530, 531, 552, 552, 571, 575, 588, 588, 588, 589, 616, 625, 656, 666, 682, 685, 725, 726, 787, 787, 794, 794], "ζ = 1/2": [-53, -53, 167, 170, 177, 178, 182, 185, 195, 201, 209, 211, 216, 217, 229, 230, 248, 248, 251, 253, 290, 291, 311, 311, 339, 341, 354, 354, 374, 376, 404, 404, 459, 460, 462, 464, 484, 484, 514, 515, 525, 525, 528, 528, 530, 530, 554, 554, 571, 576, 588, 588, 589, 589, 617, 627, 657, 667, 684, 688, 725, 725, 787, 787, 793, 793]}, "(ζ, ζ, 0)": {"ζ = 0": [0, 0, 0, 60, 60, 82, 82, 86, 94, 118, 118, 143, 143, 151, 161, 161, 172, 172, 179, 179, 188, 194, 241, 241, 243, 243, 256, 281, 281, 282, 282, 285, 296, 336, 409, 412, 479, 497, 504, 515, 515, 515, 515, 519, 519, 520, 520, 541, 585, 585, 586, 586, 587, 587, 588, 588, 619, 629, 632, 638, 773, 774, 790, 790, 790, 790], "ζ = 1/3*": [-88, -85, 176, 176, 179, 179, 199, 199, 214, 214, 215, 215, 226, 227, 257, 258, 258, 258, 259, 259, 317, 317, 352, 352, 358, 358, 377, 377, 386, 386, 438, 438, 440, 441, 447, 450, 478, 478, 513, 513, 516, 516, 536, 536, 552, 552, 574, 574, 575, 575, 592, 592, 623, 623, 633, 633, 638, 638, 645, 645, 716, 716, 757, 757, 816, 816], "ζ = 1/2": [-53, -53, 167, 170, 177, 178, 182, 185, 195, 201, 209, 211, 216, 217, 229, 230, 248, 248, 251, 253, 290, 291, 311, 311, 339, 341, 354, 354, 374, 376, 404, 404, 459, 460, 462, 464, 484, 484, 514, 515, 525, 525, 528, 528, 530, 530, 554, 554, 571, 576, 588, 588, 589, 589, 617, 627, 657, 667, 684, 688, 725, 725, 787, 787, 793, 793]}, "(0, 0, ζ)": {"ζ = 0": [0, 0, 0, 60, 60, 82, 82, 86, 94, 118, 118, 143, 143, 151, 161, 161, 172, 172, 179, 179, 188, 194, 241, 241, 243, 243, 256, 281, 281, 282, 282, 285, 296, 336, 409, 412, 479, 497, 504, 515, 515, 515, 515, 519, 519, 520, 520, 541, 585, 585, 586, 586, 587, 587, 588, 588, 619, 629, 632, 638, 773, 774, 790, 790, 790, 790], "ζ = 1/4*": [18, 18, 26, 51, 51, 72, 91, 91, 111, 114, 114, 147, 147, 147, 159, 159, 174, 174, 179, 179, 193, 196, 241, 241, 243, 243, 259, 276, 282, 282, 282, 282, 308, 333, 409, 412, 480, 490, 514, 516, 516, 516, 516, 520, 520, 521, 521, 539, 586, 586, 586, 586, 588, 588, 588, 588, 620, 627, 634, 637, 774, 775, 790, 790, 790, 790], "ζ = 1/2": [35, 35, 35, 35, 51, 51, 103, 103, 103, 103, 133, 133, 154, 154, 154, 154, 177, 177, 177, 177, 198, 198, 243, 243, 243, 243, 266, 266, 282, 282, 282, 282, 323, 323, 410, 410, 483, 483, 516, 516, 516, 516, 522, 522, 522, 522, 529, 529, 586, 586, 586, 586, 589, 589, 589, 589, 623, 623, 636, 636, 776, 776, 790, 790, 790, 790]}}, "density_of_states": {"bin_width_cm-1": 50, "percent_of_modes": [1, 1, 2, 12, 10, 7, 7, 5, 3, 6, 13, 11, 7, 2, 2, 5, 2], "percent_imaginary": 2.0}, "mean_frequency_cm-1": null, "zero_point_energy_meV_per_atom": null, "vibrational_entropy_J_per_K_mol_atoms": null, "isochoric_heat_capacity_J_per_K_mol_atoms": null}, "structure": {"cell": {"a": 3.348, "c": 27.636}, "sites": [["Zr", "2a", 0, 0, 0], ["Zr", "4f", "1/3", "2/3", 0.5955], ["Al", "2b", 0, 0, 0.25], ["Al", "4f", "1/3", "2/3", 0.1774], ["C", "2c", "1/3", "2/3", 0.25], ["C", "4e", 0, 0, 0.1525], ["C", "4f", "1/3", "2/3", 0.0502]], "relaxed_in": "r²SCAN", "starting_structure": "a calculated one from the Materials Project"}, "ground_state": {"method": "r²SCAN", "program": "our DFT code", "energy_above_hull_meV_per_atom": 0, "magnetic_order": "none"}, "notes_on_the_results": {"notes": ["There are imaginary modes at 2 of the 4 wavevectors that were calculated. The lowest calculated mode is 53i cm⁻¹ at M. It has 86% of its kinetic energy on Al, and moves the atoms mostly along c. Al moves furthest. So the crystal, as calculated, would distort at 0 K, unless zero-point motion prevents it. Heat can make such a structure stable, which harmonic phonons can't show. The interpolation between the waves goes down to 89i cm⁻¹, which may be its own error.", "The sums over the modes don't count as values, since they need every mode to be real. With every imaginary mode, which is 2.0% of all, taken as a real one of the same size, the sums over the zone give a mean frequency of 417 cm⁻¹, a zero-point energy of 77.5 meV per atom, and at 298 K an entropy of 15.8 and a heat capacity of 17.6 J/(K·mol of atoms). The lowest gap in the spectrum runs from 688 to 715 cm⁻¹.", "The dispersion's lines are in the reciprocal axes of the conventional cell, and run from Γ up to the wave that doubles the primitive cell. A point with * is interpolated, which is least sure for the lowest branches, and can make a real mode imaginary. On a superlattice under 10 Å across, a low mode with * can be off by half or more, as one was in our test of HfVGe. A mode with * that lies below the lowest calculated one may be the interpolation's own error. Here the interpolation may well make the lowest modes too soft."]}, "run_times": {"this_property": ["Our DFT code, r²SCAN single point (22 atoms, 288 k-points): 23 s on 4 vCPUs (Intel Xeon).", "Our DFT code, r²SCAN single point, 73 runs: from 13 s (22 atoms, 392 k-points) to 3.6 min (44 atoms, 196 k-points) on 16 vCPUs, summing to 1.9 h.", "phonopy, phonon spectrum and thermal properties from given force constants (22 atoms): 2 s on 4 vCPUs (AMD EPYC).", "phonopy, phonon density of states from given force constants (22 atoms): 1 s on 4 vCPUs (AMD EPYC).", "phonopy, phonon dispersion from given force constants (22 atoms): 1 s on 4 vCPUs (AMD EPYC).", "Together these used 31 vCPU-hours."]}}